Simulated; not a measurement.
{"formula": "BiGaTe", "space_group": "Cm", "property": "point defect", "of": {"defect": "Bi vacancy", "site": ["Bi", "2a", 0, 0, 0]}, "method": {"name": "r²SCAN+rVV10 supercell at one k-point, searched from several starting structures in PBEsol, corrected for its size, and set against HSE06's band edges", "program": "VASP 6.6.1, with our DFT code for the band edges and the permittivity, and pydefect 0.10.1 for the correction"}, "notes": ["Charges from +3 to −1 were calculated, in a supercell of 48 atoms whose images lie 10.8 Å apart. There, at one mean-value k-point, away from Γ, VASP relaxed 15 defect structures with PBEsol, and then, with r²SCAN+rVV10, the best at each charge that the defect held. A relaxation stops, often at its first step in the second functional, once it is predicted to gain under 4 meV more in the first or 8 meV in the second, and that gain is counted. One that runs out of steps may have up to 50 meV left. The size correction (after Kumagai and Oba) uses a static permittivity of 9.5 to 13.8 by axis. Of two sites it is on the one that is lowest at a charge of +1, by 0.39 eV in PBEsol. Its other charges were started only there, and on another site its levels may differ.", "The remaining notes are on the crystal's structure and ground state.", "The ground state's two gaps alone don't show whether spin–orbit coupling has inverted the bands.", "Without spin–orbit coupling, the gap in r²SCAN+rVV10 of a compound of Pb, Bi or Po can be far wider than the real one, as it is in PbTe and Bi₂Te₃.", "With spin–orbit coupling a gap in r²SCAN+rVV10 is usually too narrow, unless the bands are inverted, so it needn't be nearer the real one than the gap without."], "caution": "Some of these results are doubtful; see the notes after them.", "structure": {"cell": {"a": 16.307, "b": 4.151, "c": 6.856, "beta": 115.49}, "sites": [["Bi", "2a", 0, 0, 0], ["Bi", "2a", 0.4931, 0, 0.678], ["Ga", "2a", 0.1836, 0, 0.2512], ["Ga", "2a", 0.674, 0, 0.7872], ["Te", "2a", 0.2502, 0, 0.6809], ["Te", "2a", 0.7798, 0, 0.2101]], "relaxed_in": "r²SCAN+rVV10", "starting_structure": "a calculated one from the Alexandria database"}, "values": {"host_band_gap_eV": 1.5, "stable_charges": [1, 0, -1], "transition_levels": [{"charges": "+1/0", "above_valence_band_eV": 0.13, "below_conduction_band_eV": 1.37}, {"charges": "0/-1", "above_valence_band_eV": 0.93, "below_conduction_band_eV": 0.57}], "formation_energy_with_fermi_level_at_valence_band_top_eV": {"+1": 1.11, "0": 1.24, "-1": 2.16}, "formation_energy_with_fermi_level_in_mid_gap_eV": 1.24, "growth_for_these_energies": {"favours_the_defect": "most", "chemical_potentials_from_elements_at_0_K_eV": {"Bi": 0.0}, "in_equilibrium_with": ["the phases into which the crystal would decompose, in its place", "elemental Bi"]}, "unpaired_electrons": {"+1": 0, "0": 1, "-1": 0}, "capture_of_a_carrier": {"charge_before": -1, "captures": "hole", "zero_phonon_line_eV": 0.92, "relaxation_energy_eV": 0.12, "mean_phonon_energy_meV": 12, "huang_rhys_factor": 9.7, "classical_barrier_to_nonradiative_capture_eV": 1.36, "emission_peak_if_radiative_eV": 0.81, "emission_width_at_300_K_eV": 0.19}}, "ground_state": {"method": "r²SCAN+rVV10", "program": "our DFT code", "energy_above_hull_meV_per_atom": 52, "magnetic_order": "none"}, "notes_on_the_results": {"notes": ["Aligned by the mean electrostatic potential, HSE06's valence-band top lies 0.13 eV below r²SCAN+rVV10's, and its conduction-band bottom 0.20 eV above r²SCAN+rVV10's, whose gap is 1.16 eV with the supercell's settings. These values leave out spin–orbit coupling, which narrows the ground state's gap by 0.59 eV. Unless it is said below, a deep level stays put while those edges move, so its depth changes by that edge's shift.", "At a charge of +1, one Bi atom nearby moves 1.6 Å, to lie between two empty sites, and then has 2 Ga at 2.78 Å and 2 Bi at 3.19 Å. At a charge of 0, with one unpaired electron and 72% of the atoms' spin on two Bi, one Bi atom nearby moves 1.6 Å, to lie between two empty sites, and then has 2 Ga at 2.80 Å and 2 Bi at 3.26 to 3.30 Å. At a charge of −1, one Bi atom nearby moves 1.5 Å, to lie between two empty sites, and then has 2 Ga at 2.79 Å and 1 Bi at 3.31 Å.", "These energies put the crystal 52 meV per atom above its competing phases of other formulas, so it is taken as level with them, which narrows the chemical potentials' range or fixes them.", "At a charge of −1 the defect can capture a hole from the valence-band top, which frees 0.92 eV. The atoms then move, by 5.2 amu^½ Å in mass-weighted distance, and give 0.12 eV to phonons, so the emission peaks at 0.81 eV. Of that relaxation, 0.03 eV is the correction for the cell's size, mostly for the ions' polarisation beyond it. The motion and its forces are only those within the cell. By the forces that set off that motion, the phonons' mean energy is 12 meV, and so the Huang–Rhys factor is 9.7. That makes the band 0.09 eV wide at half its height in the cold, and 0.19 eV at 300 K. The two states' parabolas cross 1.4 eV up, which is the classical barrier to capture without light. Any error in HSE06's gap passes into these energies. Stiff modes rule the phonons' mean energy, so the Huang–Rhys factor is a lower bound. In our tests in GaN, this method's emission peaks were 0.15 to 0.9 eV too low.", "No growth is in equilibrium with so unstable a crystal. Its own atoms' chemical potentials are on average 0.05 eV higher than those that are used, and one element's may be many times that, which would shift the formation energies, but not the levels.", "The level (+1/0) lies inside r²SCAN's own valence band, and would leave the gap if it moved with that edge to HSE06's. Only the nearest neighbours are listed, so longer bonds may be left out."], "on_the_method": {"known_error": "This sort of defect wasn't checked systematically, but donors' levels deeper than 0.1 eV were 0.4 eV from measured ones on average, and anion vacancies' 0.6 eV; formation energies were 0.5 eV off for Schottky and Frenkel pairs, nearly all in halides, and a like calculation of neutral oxygen vacancies was 0.8 eV off."}}, "run_times": {"this_property": ["Our DFT code, r²SCAN single point, 2 runs (6 atoms): 8 s (48 k-points) and 18 s (200 k-points) on 4 vCPUs (AMD EPYC).", "Our DFT code, r²SCAN single point with band energies, 5 runs (6 atoms): from 10 s (48 k-points, bands at 11 k-points) to 24 s (135 k-points, bands at 4 k-points) on 4 vCPUs, summing to 90 s.", "Our DFT code, HSE06 single point with band energies (6 atoms, 80 k-points, bands at 5 k-points): 3.4 min on 16 vCPUs (Intel Xeon).", "Our DFT code, r²SCAN DFPT Γ-point phonons, permittivity and Born charges with their ground state (6 atoms, 135 k-points, 525-point k-mesh for the density and further k-points of its own for the field's response): 2.6 min on 16 vCPUs (Intel Xeon).", "pydefect, finite-size charge corrections, 15 runs: 2 to 3 s each on 4 vCPUs (Intel Xeon), summing to 31 s.", "Its runs, timed or not, include those on the perfect crystal, and any on an element, but not those behind its hull of competing phases."]}}